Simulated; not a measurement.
{"formula": "Cs2CdBr4", "space_group": "P2_1/c", "property": "dielectric response", "method": {"name": "r²SCAN perturbation theory for the field, and r²SCAN+rVV10 finite displacements for the vibrations, at 0 K", "program": "dft", "known_error": "In our tests against measurements, in r²SCAN, electronic permittivities of main-group and closed-shell compounds were typically 4% too high (65 crystals), and static ones under 20 were 4% off (85, mostly measured at room temperature)."}, "notes": ["The indices and the reflectance, at normal incidence, hold well below the gap and above the vibrations, and the polarisability is by Clausius and Mossotti's relation. A single permittivity is a mean over directions, and the single index and the reflectance follow from the mean electronic permittivity. The principal indices are listed lowest first, and the birefringence is their spread.", "Tensors have x along a and y in the plane of a and b, and a Born tensor is that of the atom at its site's listed position, with a row for each direction of the field. An element's sites are numbered in the structure's order.", "The listed frequencies are harmonic, at Γ and transverse, with each degenerate set given once, and a negative one is imaginary. Stability away from Γ wasn't calculated.", "The remaining notes are on the crystal's structure and ground state.", "The gap of a halide in r²SCAN+rVV10 is typically 25 to 35% too narrow, by our tests."], "caution": "Some of these results are doubtful; see the notes after them.", "structure": {"cell": {"a": 7.709, "b": 10.191, "c": 15.811, "beta": 117.85}, "sites": [["Cs", "4e", 0.0537, 0.0114, 0.3263], ["Cs", "4e", 0.3762, 0.1152, 0.1088], ["Cd", "4e", 0.3315, 0.7202, 0.0741], ["Br", "4e", 0.1167, 0.6683, 0.4097], ["Br", "4e", 0.2219, 0.6896, 0.6952], ["Br", "4e", 0.3278, 0.0324, 0.5842], ["Br", "4e", 0.3201, 0.1817, 0.8682]], "relaxed_in": "r²SCAN+rVV10", "starting_structure": "a calculated one from the Materials Project"}, "values": {"static_permittivity": 6.51, "electronic_permittivity": 2.88, "ionic_permittivity": 3.63, "refractive_index": 1.7, "principal_refractive_indices": [1.686, 1.693, 1.715], "birefringence": 0.029, "reflectance_below_the_gap": 0.067, "electronic_polarisability_Å3_per_formula_unit": 25.3, "static_permittivity_tensor": [[7.56, 0, 0.44], [0, 5.67, 0], [0.44, 0, 6.32]], "electronic_permittivity_tensor": [[2.85, 0, -0.01], [0, 2.94, 0], [-0.01, 0, 2.86]], "born_charges_e": [{"site": "Cs1", "mean": 1.3, "tensor": [[1.23, -0.02, 0.03], [-0.04, 1.32, 0], [-0.05, 0.04, 1.35]]}, {"site": "Cs2", "mean": 1.3, "tensor": [[1.24, 0.02, -0.05], [0, 1.44, 0.01], [0.02, 0.02, 1.22]]}, {"site": "Cd", "mean": 1.93, "tensor": [[1.88, 0.06, -0.08], [0.05, 2.02, 0], [-0.04, -0.04, 1.89]]}, {"site": "Br1", "mean": -1.14, "tensor": [[-0.94, -0.04, -0.12], [-0.03, -1.01, -0.22], [-0.13, -0.27, -1.47]]}, {"site": "Br2", "mean": -1.16, "tensor": [[-1.23, -0.17, 0.4], [-0.12, -1.09, 0.17], [0.34, 0.11, -1.14]]}, {"site": "Br3", "mean": -1.12, "tensor": [[-0.84, 0.01, 0.03], [0.03, -1.62, -0.01], [0.02, 0.01, -0.89]]}, {"site": "Br4", "mean": -1.12, "tensor": [[-1.34, -0.2, -0.22], [-0.11, -1.06, -0.1], [-0.18, -0.06, -0.96]]}], "infrared_active_frequencies_cm-1": [10, 17, 25, 28, 31, 36, 37, 37, 42, 43, 44, 49, 50, 54, 54, 56, 57, 59, 64, 64, 66, 67, 68, 69, 72, 73, 75, 76, 84, 86, 86, 169, 169, 180, 181, 186, 193, 197, 198], "permittivity_that_each_adds": [0.04, 0.37, 0.02, 0.0, 0.38, 0.0, 0.25, 0.0, 0.04, 0.06, 0.03, 0.01, 0.13, 0.13, 0.33, 0.01, 0.05, 0.01, 0.0, 0.05, 0.47, 0.18, 0.03, 0.01, 0.1, 0.07, 0.0, 0.16, 0.35, 0.01, 0.01, 0.0, 0.01, 0.01, 0.12, 0.1, 0.06, 0.0, 0.04], "other_optical_frequencies_cm-1": [-5, 17, 25, 28, 29, 32, 34, 36, 37, 37, 39, 42, 45, 46, 47, 47, 51, 54, 57, 58, 61, 63, 66, 68, 70, 71, 72, 73, 74, 76, 76, 81, 85, 87, 168, 169, 179, 180, 184, 188, 197, 199], "highest_polar_longitudinal_frequency_cm-1": 207}, "ground_state": {"method": "r²SCAN+rVV10", "program": "dft", "energy_above_hull_meV_per_atom": 21, "magnetic_order": "none"}, "notes_on_the_results": {"notes": ["Of the 3.63 that the ions add to the mean permittivity, 0.47 comes from the vibration at 66 cm⁻¹ (kinetic energy 70% Br, 16% Cs and 14% Cd), 0.38 from that at 31 cm⁻¹ (67% Br and 32% Cs) and 0.37 from that at 17 cm⁻¹ (51% Br, 36% Cs and 14% Cd).", "The lowest optical vibration's kinetic energy is 54% Br and 38% Cs, and the highest one's 55% Br and 44% Cd.", "The lowest frequency is too near zero to tell whether the crystal would distort, since for such a vibration a real one under 20 cm⁻¹ can't be told from an imaginary one.", "By site, the lowest vibration's kinetic energy is 31% Cs2, 23% Br2 and 20% Br4.", "The structure's symmetry forbids piezoelectricity.", "The remaining notes are on the crystal's structure and ground state.", "Another structure of this formula, one built by analogy with a form of Cs₂CdCl₄, in space group I4/mmm, lies 15 meV per atom below the crystal."]}, "run_times": {"this_property": ["r²SCAN+rVV10 finite-difference Γ-point phonons with their ground state (28 atoms, 12 k-points): 2.7 min on 16 vCPUs (AMD EPYC).", "r²SCAN DFPT permittivity and Born charges with their ground state (28 atoms, 12 k-points, further k-points of its own for the field's response): 57 s on 16 vCPUs (Intel Xeon).", "Together these used 59 vCPU-minutes."]}}